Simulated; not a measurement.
{"formula": "EuMgCdTl", "space_group": "F-43m", "property": "optical response and colour of a metal", "method": {"name": "r²SCAN", "program": "dft", "known_error": "In our tests on 21 metals, its reflectance near 633 nm missed the measured one by 4 percentage points in the median, but by 19 to 28 in copper, TiN and AuAl₂, and in an earlier test by 38 in VN."}, "notes": ["The spectrum is that of independent particles, without local fields or spin–orbit coupling. The free electrons' damping isn't calculated, but taken as 0.1 eV. The transitions between bands are smeared by 0.1 eV, and their lifetimes, which would smooth peaks and dips, are left out.", "A reflectance is a flat surface's at normal incidence, and the colour is that of its mirror reflection in daylight. They and ε are means over polarisations. The film is free-standing and has that mean ε, and the sunlight is AM1.5G. The sphere is far smaller than the wavelength, and a value for a range is a mean over photon energy. The dip is the lowest clear local minimum from 390 to 750 nm, and its place is only rough.", "The lowest plasmon is taken as the first energy at which ε₁ rises through zero with an ε₂ under 2, or under 5 if that zero is sharp. The strongest peak of energy loss can lie far higher. Over 8 eV ε₁ often grazes zero, so the plasmon can be many eV wide, and another zero could have counted. Its energy hasn't been tested against measurement.", "The remaining notes are on the crystal's structure and ground state.", "r²SCAN puts Eu's filled 4f levels too high, which narrows the gap of a compound of divalent Eu or closes it, and its volume can be 5% too small.", "r²SCAN can choose the wrong magnetic order in a metal."], "caution": "Some of these results are doubtful; see the notes after them.", "values": {"unscreened_plasma_energy_of_free_electrons_eV": 4.41, "lowest_plasmon_eV": 9.18, "interband_onset_eV": null, "reflectance_percent": {"450 nm": 54, "550 nm": 68, "633 nm": 73, "650 nm": 73}, "permittivity_at_633_nm": {"ε1": -15, "ε2": 16}, "dip_in_reflectance": {"wavelength_nm": 440, "reflectance_percent": 53}, "interband_ε2": {"0.5 eV": 43, "0.75 eV": 51, "1 eV": 44, "1.25 eV": 56, "1.5 eV": 36, "2 eV": 15, "3 eV": 11, "5 eV": 3.6}, "plasmonic_quality_−ε1/ε2_at_633_nm": 0.96, "colour_CIELAB": {"L*": 86, "a*": 0, "b*": 11, "C*": 11}, "sunlight_absorbed_by_an_opaque_piece_percent": 31, "daylight_through_a_10_nm_film_percent": 29, "absorption_of_a_small_sphere_in_water_um2_per_um3": {"400 to 700 nm": 20, "700 to 1350 nm": 3.1}, "mean_interband_ε2_from_800_to_2500_nm": 48}, "structure": {"cell": {"a": 7.434}, "sites": [["Eu", "4a", 0, 0, 0], ["Mg", "4b", 0.5, 0.5, 0.5], ["Cd", "4c", 0.25, 0.25, 0.25], ["Tl", "4d", 0.75, 0.75, 0.75]], "relaxed_in": "r²SCAN", "starting_structure": "a calculated one from the Alexandria database"}, "ground_state": {"method": "r²SCAN", "program": "dft", "energy_above_hull_meV_per_atom": 0, "magnetic_order": "antiferromagnetic"}, "notes_on_the_results": {"notes": ["The mean ε₁ first rises through zero at 0.96 eV, but with an ε₂ of 45 that is too damped to count as a plasmon. The lowest zero that is sharp, or has little loss, is the plasmon at 9.18 eV.", "Up to 8 eV, the mean ε₂ of the transitions between bands has a local peak of 56 at 1.2 eV. It is already over 1 at 0.3 eV, the lowest energy that is looked at, so no onset is given. A clear window, in which it stays under 1 just above the plasmon, is looked for only where the plasmon lies under 5 eV.", "The absorption of a small sphere of it in water has no strong, clear peak between 0.5 and 5 eV, but rises to 142 μm² per μm³ by 5 eV. The sphere's plasmon needs ε₁ near −3.5 and a small ε₂.", "From 0.92 eV to 0.98 eV, ε₁ is negative for one polarisation and positive for another, and that is the widest of several such stretches. But to count as hyperbolic it has to be larger in size than ε₂ in both, and no such range is 0.05 eV wide. Within that stretch it comes nearest at 0.95 eV, where ε is −1.9 + 46i at 45° from b and 2.2 + 45i at 55° from a.", "These are the figures of the magnetic order that is given, and can change much with that order. The plasma energy and colour can be far off if the moments are false. Its magnetic order, with its orbitals, has less symmetry than the structure, and so adds to any difference between polarisations. Domains, or warmth, would average that part out. r²SCAN misplaces the f levels of Eu, so the transitions from or to them are unreliable."]}, "run_times": {"this_property": ["r²SCAN single point with independent-particle optics (8 atoms, 500 k-points, 142 bands, k·p interpolation between the k-points, spin-polarised): 83 s on 16 vCPUs (Intel Xeon)."]}}